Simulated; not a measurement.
{"series": "Permittivity and gap: perovskite SrTiO₃ with 1 M for Ti and 2 Nb for Ti in 8 formula units, in the lowest arrangement found, stress-free", "what_changes": "M", "about": "These values are gathered from the members' own records, and the series may have further members that aren't given here. A pair of members is compared in the methods that have both. The methods disagree on it if two put it in opposite orders, each by more than any stated margin, and it's otherwise too close to tell if one is within that margin. Signs are counted likewise. A percentage is null where the mean size is within the margin. Agreement between methods doesn't show that they're right.", "quantities": [{"quantity": "1000 over the mean static permittivity", "methods_and_checks": ["DFT in VASP at 0 K, in small ordered cells, from structures that the learned potential PET-MAD proposed. Each functional has its own relaxations. A ferroelectric cell's permittivity is that of one frozen domain. So a dopant or strain that makes it more polar can lower it here, and yet raise it at room temperature, by bringing the Curie point nearer. No such permittivity has a check against measurements. Of the checks against measurements that bear on such cells, r²SCAN+rVV10 passed 2 and missed 3, as the members' records say. It missed the check of changes with doping and alloying. A doped cell is one arrangement in one shape of cell, either of which can decide the sign of a change. Undoped SrTiO₃ is slightly ferroelectric here in r²SCAN+rVV10 and PBEsol, but not in the LDA, so a change that undoes this can raise its permittivity. The real crystal isn't polar even when cold, because of its ions' quantum motion, which is left out here."]}, {"quantity": "the permittivity between fields of ±1 MV/cm along the most polarisable axis", "methods_and_checks": ["DFT in VASP at 0 K, in small ordered cells, from structures that the learned potential PET-MAD proposed. Each functional has its own relaxations. Of the checks against measurements that bear on such cells, r²SCAN+rVV10 passed none and missed 1, as the members' records say. A doped cell is one arrangement in one shape of cell, either of which can decide the sign of a change."], "agreement": {"margin": 4.5, "all methods": {"on_each_pair's_order": {"agree": 1, "disagree": 0}}}}, {"quantity": "the gap, in eV", "methods_and_checks": ["DFT in VASP at 0 K, in small ordered cells, from structures that the learned potential PET-MAD proposed. Each functional has its own relaxations, but for the hybrids and any G₀W₀, which are on the r²SCAN+rVV10 structures. Of the checks against measurements that bear on such cells, HSE06 passed 1 and missed none, as the members' records say. A doped cell is one arrangement in one shape of cell, either of which can decide the sign of a change."], "agreement": {"margin": 0.02, "all methods": {"on_each_pair's_order": {"agree": 1, "disagree": 0}}}}]}